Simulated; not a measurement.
{"series": "Ni in place of Al at the dislocations of AlSb", "what_changes": "the dislocation", "about": "These values are gathered from the members' own records, and the series may have further members that aren't given here. A pair of members is compared in the methods that have both. The methods disagree on it if two put it in opposite orders, each by more than any stated margin, and it's otherwise too close to tell if one is within that margin. Signs are counted likewise. A percentage is null where the mean size is within the margin. Agreement between methods doesn't show that they're right.", "quantities": [{"quantity": "the binding energy at the best place found, with the Fermi level at mid-gap unless a note says otherwise, in eV (positive for attraction)", "methods_and_checks": ["Plane-wave PAW DFT, on periodic arrays of dislocations 1 to 4 nm apart. r²SCAN relaxed the structures, and the other methods are single points. This kind of calculation missed its small check against measurements. In Si, r²SCAN binds neutral O 44% and neutral B 90% more strongly than measured, and neutral Au 53% more weakly, though measurements average over sites. A weaker check of sites, mostly against images of nitride alloys, passed with 9 of 10: in eight cases in GaN, AlN and diamond (four from one experiment) r²SCAN puts the solute on the observed side of the core, as its size alone would, and in GaN it picks the dislocation that gathers more Al, but not the one that gathers more Mg. Binding energies in other hosts, and the charge levels, are unchecked."], "members": [{"member": "30° Shockley partial (Al core)", "note": "Its charge is 0 at the core and −1 in the perfect crystal.", "r²SCAN": 0.37, "HSE06": 0.32, "dielectric-dependent r²SCAN hybrid": 0.27}, {"member": "30° Shockley partial (Sb core)", "note": "Its charge is −1 at the core and −1 in the perfect crystal. Its record lists doubts.", "r²SCAN": 0.53, "HSE06": 0.55, "dielectric-dependent r²SCAN hybrid": 0.53}, {"member": "90° Shockley partial (Al core; double period)", "note": "Its charge is 0 at the core and −1 in the perfect crystal.", "r²SCAN": 0.53, "HSE06": 0.53, "dielectric-dependent r²SCAN hybrid": 0.46}, {"member": "90° Shockley partial (Sb core; double period)", "note": "Its charge is −2 at the core and −1 in the perfect crystal. Its Fermi level is 40% of the way up the gap. Its record lists doubts.", "dielectric-dependent r²SCAN hybrid": 0.8}]}]}